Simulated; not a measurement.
{"formula": "CaTmCuSe3", "space_group": "Cmcm", "property": "effective masses", "method": {"name": "r²SCAN without spin–orbit coupling or phonons, as the bare bands' conductivity masses, averaged over each edge's carriers at 300 K", "program": "Our DFT code and BoltzTraP2 26.3.1", "known_error": "We have no test with 4f electrons in the core, and in our tests against HSE06 with spin–orbit coupling, r²SCAN's mean masses were 8% off for the electrons of 12 semiconductors and 13% off for the holes of nine, which were mostly too light."}, "notes": ["A carrier's mass is the harmonic mean over directions.", "The distance to the next band is the least at one k-point, among the states within 0.1 eV of the edge.", "Real 4f levels, which are left out, can lie within the gap, and then take the place of a band edge.", "Coordinates of k are in the reciprocal axes of the conventional cell.", "The remaining notes are on the crystal's structure and ground state.", "Tm is calculated as trivalent, with its 4f electrons held in the core, so their moment and levels are left out. Its PAW file is pslibrary's, regenerated with an added f projector that was set by agreement with VASP.", "Tm's empty 4f level may really lie below the conduction band, and narrow the gap.", "r²SCAN puts Cu's and Ag's filled d levels too high, so such a compound's gap is typically 0.6 to 1.1 eV too narrow, and can close."], "structure": {"cell": {"a": 3.963, "b": 13.15, "c": 10.463}, "sites": [["Ca", "4c", 0, 0.2432, 0.25], ["Tm", "4a", 0, 0, 0], ["Cu", "4c", 0, 0.5247, 0.25], ["Se", "4c", 0, 0.9131, 0.25], ["Se", "8f", 0, 0.3592, 0.5699]], "relaxed_in": "r²SCAN", "starting_structure": "a calculated one from the Alexandria database"}, "values": {"electron_mass_mₑ": 0.66, "electron_masses_by_direction_mₑ": {"along a": 0.34, "along c": 1.1, "along b": 1.3}, "electron_density_of_states_mass_mₑ": 0.84, "effective_density_of_conduction_states_at_300_K_per_cm3": 1.9e+19, "conduction_bottom_at": "zone-boundary point k = (0, 1, 0)", "distance_to_the_next_conduction_band_eV": 0.35, "hole_mass_mₑ": 0.91, "hole_masses_by_direction_mₑ": {"along c": 0.61, "along a": 0.84, "along b": 2.1}, "hole_density_of_states_mass_mₑ": 1.2, "effective_density_of_valence_states_at_300_K_per_cm3": 3.5e+19, "valence_top_at": "Γ", "distance_to_the_next_valence_band_eV": 0.0}, "ground_state": {"method": "r²SCAN", "program": "our DFT code", "energy_above_hull_meV_per_atom": 0, "magnetic_order_without_4f_moments": "none"}, "run_times": {"this_property": ["Our DFT code, r²SCAN single point with band energies (12 atoms, 48 k-points, bands at 50 k-points): 34 s on 4 vCPUs (Intel Xeon).", "Our DFT code, r²SCAN single point with band energies, 5 runs (12 atoms, 48 k-points): from 10 s (bands at 71 k-points) to 33 s (bands at 320 k-points) on 16 vCPUs (Intel Xeon), summing to 1.8 min.", "BoltzTraP2, band interpolation and Boltzmann transport (12 atoms, 6 bands, 464 irreducible k-points): 20 s on 4 vCPUs (AMD EPYC).", "Together these used 32 vCPU-minutes."]}}